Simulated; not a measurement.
{"material": "amorphous InGaZnO₄", "defect": "interstitial Ru", "method": "These results are calculated by density functional theory, in the hybrid HSE06 unless a key names another functional. The film is modelled by 6 periodic cells, with no surface, which were chosen from 8 for a low energy and a wide gap. First the learned potential PET-MAD-S 1.6 quenched them from the melt at about 60 K/ps, with springs to keep hot anions from pairing. r²SCAN then aged each by keeping whichever of over 100 local disturbances lowered it, and r²SCAN+rVV10 relaxed it to zero stress. Plain r²SCAN then relaxed its atoms once more. Each site is a random hollow of a cell. The film only relaxes about the defect, and isn't melted or annealed with it, so an impurity that was there during growth may be bonded otherwise. The search can move the defect by a bond or more, and to another place at each charge. Our plane-wave PAW DFT code relaxed each charge at fixed volume and spin, first in r²SCAN (500 eV) from distorted starts and from the neighbouring charges' structures, and then in HSE06 (450 eV) from the best of those, at the k-point (¼, ¼, ¼), with Γ too for the band edges. Spin–orbit coupling and zero-point motion are left out. Charged cells have Kumagai and Oba's correction, and vertical levels that of Gake et al., both in our own code, with the film's dielectric constants from perturbation theory in r²SCAN, at Γ in one to three of its cells.", "known_error": "In our tests, mostly on vacancies, H and main-group guests in oxides and nitrides, a site's thermodynamic level in HSE06 moved by 0.05 eV in VASP at the same structures (root mean square), by 0.2 in a cell four times as large, and by 0.2 with 60% more starts, which moved a mean of six sites by 0.1. Most hardly moved, and a few by 1 eV or more. Those starts moved HSE06's vertical levels by 0.4 eV, and formation energies in both HSE06 and r²SCAN by 0.2, apart from two sites in Si₃N₄. Where we compared them, HSE06's gaps of such cells lay from about 1.5 eV under measured ones (SiO₂ and AlN) to about 1 over (Nb₂O₅), so whether a level near an edge is in a real film's gap isn't settled.", "check_against_measurements": "In HSE06, eleven vertical levels in amorphous oxides were 0.9 eV from measured absorption, photoemission and detrapping energies (root mean square), which misses our bar of 0.6, though an absorption also has the attraction that these leave out. The error in a change was 1.2 eV, against 2.1 for predicting none. HSE06's thermodynamic levels in two silicate glasses failed against redox potentials in melts: under 80% of pairs were in order, and changes were worse than predicting none. A melt compensates each charge and these cells don't, and the errors follow the defect's charge, by about 1 eV for each unit.", "definitions": "A level is the Fermi level at which two relaxed charges are equal in energy, whatever barrier lies between them. A vertical level keeps the atoms of its first charge, and has no attraction between electron and hole. Each method's edges are its own highest filled and lowest empty levels of the same cell with nothing added. They can be tail states, and they and the film's own traps can lie on the miscoordinated atoms that a fast quench leaves. U is the level at which a charge gains an electron less that at which it loses one. It is given only at sites where every carrier is on or beside the defect, and the spin on the Ru changes in both steps with no bond between anions made or broken, so its mean needn't be the difference of the mean levels. A carrier counts as spread if under about half of it lies in a sphere of 15 atoms' volume. So small a cell can't hold a shallow, hydrogen-like state. A state with no unpaired electron is spin-restricted. Each method has its own state of each charge, which is the lowest that it found, except that one with a spread carrier has to be 0.7 eV lower to count, and one with a carrier trapped elsewhere 0.5 eV. Charges that weren't tried can be lower, as the film itself can trap further carriers. A bond is any contact within 0.45 Å of the covalent radii's sum that no third atom bridges at over 80°. Formation energies have the Fermi level at the method's own valence edge, and exchange atoms with hcp Ru. They leave out what the glass itself gained, where undoing the defect shows a gain. If the Ru held all the change, its formal valence would be the charge.", "charges_tried": ["+3", "+2", "+1", "0"], "charges_left_out_as_too_large_for_the_cell": ["+6", "+5", "+4"], "sites": 6, "levels": [{"charges": "+3/+2", "above_valence_edge_in_hse06_ev": {"mean": 2.06, "standard_deviation": 0.28, "sites": 6}, "below_conduction_edge_in_hse06_ev": {"mean": 0.63, "standard_deviation": 0.28, "sites": 6}, "above_valence_edge_by_site_in_hse06_ev": [1.7, 1.91, 1.9, 2.41, 2.08, 2.37], "above_valence_edge_in_r2scan_ev": {"mean": 1.2, "standard_deviation": 0.25, "sites": 6}}, {"charges": "+2/+1", "above_valence_edge_in_hse06_ev": {"mean": 3.11, "standard_deviation": 0.12, "sites": 4}, "below_conduction_edge_in_hse06_ev": {"mean": -0.35, "standard_deviation": 0.15, "sites": 4}, "above_valence_edge_by_site_in_hse06_ev": [3.19, null, 3.24, 3.01, null, 2.99], "above_valence_edge_in_r2scan_ev": {"mean": 2.14, "standard_deviation": 0.13, "sites": 4}, "notes_on_hse06": ["At 4 of the 6 sites it lies above the conduction edge, so charge +1 is at best metastable.", "At 2 of the 6 sites there is no value, as a carrier is spread over the cell at charge +1."]}, {"charges": "+1/0", "above_valence_edge_in_hse06_ev": {"mean": 3.11, "standard_deviation": 0.44, "sites": 4}, "below_conduction_edge_in_hse06_ev": {"mean": -0.36, "standard_deviation": 0.43, "sites": 4}, "above_valence_edge_by_site_in_hse06_ev": [2.61, null, 2.96, 3.65, null, 3.24], "above_valence_edge_where_all_carriers_are_on_or_beside_the_defect_in_hse06_ev": {"mean": 3.07, "standard_deviation": 0.53, "sites": 3}, "above_valence_edge_in_r2scan_ev": {"mean": 2.08, "standard_deviation": 0.57, "sites": 3}, "notes_on_hse06": ["At 3 of the 6 sites it lies above the conduction edge, so charge 0 is at best metastable.", "At 2 of the 6 sites there is no value, as a carrier is spread over the cell at charge +1 and 0.", "At 1 of the 6 sites neither charge is the lowest anywhere in the gap.", "At 1 of the 6 sites a carrier lies mainly on the film's atoms beyond the defect's first neighbours at charge 0, in a trap that the film has anyway or that the defect made."]}, {"charges": "+2/0", "above_valence_edge_in_hse06_ev": {"mean": 3.11, "standard_deviation": 0.18, "sites": 4}, "below_conduction_edge_in_hse06_ev": {"mean": -0.35, "standard_deviation": 0.17, "sites": 4}, "above_valence_edge_by_site_in_hse06_ev": [2.9, null, 3.1, 3.33, null, 3.12], "above_valence_edge_where_all_carriers_are_on_or_beside_the_defect_in_hse06_ev": {"mean": 3.11, "standard_deviation": 0.22, "sites": 3}, "above_valence_edge_in_r2scan_ev": {"mean": 2.13, "standard_deviation": 0.21, "sites": 3}, "notes_on_hse06": ["At 4 of the 6 sites it lies above the conduction edge, so charge 0 is at best metastable.", "At 2 of the 6 sites there is no value, as a carrier is spread over the cell at charge 0.", "At 1 of the 6 sites a carrier lies mainly on the film's atoms beyond the defect's first neighbours at charge 0, in a trap that the film has anyway or that the defect made."]}], "vertical_levels": [{"from_charge": "+2", "to_charge": "+3", "above_valence_edge_in_hse06_ev": {"mean": 0.89, "standard_deviation": 0.23, "sites": 6}, "below_conduction_edge_in_hse06_ev": {"mean": 1.8, "standard_deviation": 0.29, "sites": 6}, "above_valence_edge_by_site_in_hse06_ev": [0.59, 0.94, 0.86, 1.19, 1.07, 0.68]}, {"from_charge": "+1", "to_charge": "+2", "above_valence_edge_in_hse06_ev": {"mean": 1.45, "standard_deviation": 0.49, "sites": 4}, "below_conduction_edge_in_hse06_ev": {"mean": 1.3, "standard_deviation": 0.5, "sites": 4}, "above_valence_edge_by_site_in_hse06_ev": [1.46, null, 1.71, 1.88, null, 0.76], "notes_on_hse06": ["At 2 of the 6 sites there is no value, as a carrier lay away from the defect, the orbital nearest the gap wasn't the defect's, the changed state wasn't found on it, or a calculation failed. The mean leaves such sites out."]}, {"from_charge": "0", "to_charge": "+1", "above_valence_edge_in_hse06_ev": {"mean": 2.22, "standard_deviation": 0.53, "sites": 3}, "below_conduction_edge_in_hse06_ev": {"mean": 0.53, "standard_deviation": 0.49, "sites": 3}, "above_valence_edge_by_site_in_hse06_ev": [2.6, null, 1.62, 2.45, null, null], "notes_on_hse06": ["At 3 of the 6 sites there is no value, as a carrier lay away from the defect, the orbital nearest the gap wasn't the defect's, the changed state wasn't found on it, or a calculation failed. The mean leaves such sites out."]}], "u_by_charge_in_hse06_ev": {"+2": {"mean": 1.01, "standard_deviation": 0.47, "sites": 4}, "+1": {"mean": -0.07, "standard_deviation": 0.64, "sites": 3}}, "states_in_hse06": [{"charge": "+3", "sites_by_where_its_carriers_lie": {"on or beside the defect": 6}, "sites_where_it_is_the_lowest_of_the_charges_tried_somewhere_in_the_gap": 6, "sites_by_unpaired_electrons": {"3": 4, "1": 2}, "sites_by_element_with_most_spin": {"Ru": 6}, "spin_on_the_added_Ru_where_the_state_has_unpaired_electrons": {"mean": 1.85, "standard_deviation": 0.81, "sites": 6}, "bonds_of_the_added_Ru": {"O": {"mean_number": 5.2, "mean_length_angstrom": 2.07}}, "formation_energy_in_r2scan_ev": {"mean": -1.71, "standard_deviation": 0.35, "sites": 6}}, {"charge": "+2", "sites_by_where_its_carriers_lie": {"on or beside the defect": 6}, "sites_where_it_is_the_lowest_of_the_charges_tried_somewhere_in_the_gap": 6, "sites_by_unpaired_electrons": {"2": 3, "0": 3}, "sites_by_element_with_most_spin": {"Ru": 3}, "spin_on_the_added_Ru_where_the_state_has_unpaired_electrons": {"mean": 1.72, "standard_deviation": 0.04, "sites": 3}, "bonds_of_the_added_Ru": {"O": {"mean_number": 5.0, "mean_length_angstrom": 2.11}, "In": {"mean_number": 0.2, "mean_length_angstrom": 2.73}}, "formation_energy_in_r2scan_ev": {"mean": -0.51, "standard_deviation": 0.36, "sites": 6}}, {"charge": "+1", "sites_by_where_its_carriers_lie": {"on or beside the defect": 4, "some spread over the cell": 2}, "sites_where_it_is_the_lowest_of_the_charges_tried_somewhere_in_the_gap": 0, "sites_by_unpaired_electrons": {"3": 2, "1": 2}, "sites_by_element_with_most_spin": {"Ru": 4}, "spin_on_the_added_Ru_where_the_state_has_unpaired_electrons": {"mean": 1.69, "standard_deviation": 0.97, "sites": 4}, "bonds_of_the_added_Ru": {"O": {"mean_number": 3.5, "mean_length_angstrom": 2.11}, "Ga": {"mean_number": 0.5, "mean_length_angstrom": 2.43}, "In": {"mean_number": 0.5, "mean_length_angstrom": 2.65}, "Zn": {"mean_number": 0.5, "mean_length_angstrom": 2.53}}, "formation_energy_in_r2scan_ev": {"mean": 1.63, "standard_deviation": 0.46, "sites": 4}}, {"charge": "0", "sites_by_where_its_carriers_lie": {"on or beside the defect": 3, "some spread over the cell": 2, "some trapped elsewhere in the film": 1}, "sites_where_it_is_the_lowest_of_the_charges_tried_somewhere_in_the_gap": 0, "sites_by_unpaired_electrons": {"0": 3, "4": 1}, "sites_by_element_with_most_spin": {"Ru": 1}, "the_guests_spin_and_bonds_are_of": "the 3 of these sites with no carrier elsewhere", "bonds_of_the_added_Ru": {"O": {"mean_number": 4.0, "mean_length_angstrom": 2.14}, "Ga": {"mean_number": 1.0, "mean_length_angstrom": 2.47}, "In": {"mean_number": 0.7, "mean_length_angstrom": 2.6}, "Zn": {"mean_number": 0.7, "mean_length_angstrom": 2.57}}, "formation_energy_in_r2scan_ev": {"mean": 3.81, "standard_deviation": 0.72, "sites": 3}}], "film": {"cells": 6, "atoms_in_a_cell": {"Ga": 15, "In": 15, "O": 60, "Zn": 15}, "atoms_of_all_its_cells_by_number_of_bonds_in_r2scan": {"Ga": {"4": 48, "5": 37, "6": 5}, "In": {"5": 43, "6": 47}, "O": {"2": 1, "3": 147, "4": 210, "5": 2}, "Zn": {"3": 1, "4": 60, "5": 28, "6": 1}}, "density_in_r2scan_rvv10_g_per_cm3": 6.09, "static_dielectric_constant_in_r2scan": 12.78, "electronic_dielectric_constant_in_r2scan": 4.14, "gap_in_hse06_ev": 2.69, "gap_in_r2scan_ev": 1.5, "cells_found_to_trap_one_hole_stably_with_nothing_added_in_hse06": "6 of 6", "level_of_that_hole_above_valence_edge_in_hse06_ev": {"mean": 0.62, "standard_deviation": 0.11, "sites": 6}, "cells_found_to_trap_one_electron_stably_with_nothing_added_in_hse06": "0 of 6"}, "run_times": ["a batch of r²SCAN relaxations in our DFT code, 111 runs (105 to 106 atoms): 16 to 1,384 s each on 16 vCPUs (AMD EPYC, Intel Xeon).", "a batch of r²SCAN single points in our DFT code, 6 runs (105 atoms): 10 to 14 s each on 16 vCPUs (AMD EPYC).", "a batch of HSE06 relaxations in our DFT code, 40 runs (105 to 106 atoms): 79 to 5,548 s each on 16 vCPUs (AMD EPYC).", "a batch of HSE06 single points in our DFT code, 12 runs (105 to 106 atoms): 35 to 1,074 s each on 16 vCPUs (AMD EPYC)."]}